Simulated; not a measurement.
{"formula": "Rb3Li3Sb2", "space_group": "R-3m", "property": "Bader charges", "method": {"name": "r²SCAN+rVV10, with Bader's analysis of the density", "program": "our DFT code", "known_error": "In our tests on over 100 crystals, our DFT code's and VASP's mean charges of an element differed by 0.01 e in the median, and by about 0.3 e at most, in perchlorates, where our DFT code's match a calculation with all the electrons."}, "notes": ["Sites are numbered by element in the order of the structure's list, and are given only where an element's atoms differ by 0.05 e or more.", "A Bader charge is not an oxidation state: in a salt it's usually smaller, and in an alloy it also counts how the atoms share the space.", "Our own script averages the atoms' charges, and gives any maximum of the density on a bond between two like atoms of a non-metal or metalloid to those atoms.", "The values leave out spin–orbit coupling.", "The remaining notes are on the crystal's structure and ground state.", "The gap in r²SCAN+rVV10 is typically 20 to 30% too narrow, by our tests."], "structure": {"cell": {"a": 6.43, "c": 23.896}, "sites": [["Rb", "3a", 0, 0, 0], ["Rb", "6c", 0, 0, 0.4002], ["Li", "9d", 0.5, 0, 0.5], ["Sb", "6c", 0, 0, 0.2473]], "relaxed_in": "r²SCAN+rVV10", "starting_structure": "a calculated one, made by putting other elements into a structure from the Materials Project or the Crystallography Open Database and relaxing it with the learned potential PET-OMat"}, "values": {"mean_charges_e": {"Rb": 0.73, "Li": 0.85, "Sb": -2.36}, "charges_of_unlike_sites_e": {"Rb1": 0.76, "Rb2": 0.71}, "mean_basin_volumes_Å3": {"Rb": 33.6, "Li": 5.1, "Sb": 84.7}}, "ground_state": {"method": "r²SCAN+rVV10", "program": "our DFT code", "energy_above_hull_meV_per_atom": 42, "magnetic_order": "none"}, "run_times": {"this_property": ["Our DFT code, r²SCAN+rVV10 single point with Bader charges (8 atoms, 196 k-points): 28 s on 4 vCPUs (Intel Xeon)."]}}